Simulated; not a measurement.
{"formula": "La2Ga4O9", "space_group": "Pbam", "property": "orbital make-up of the electronic states", "method": {"name": "r²SCAN, with Löwdin's projections of the states", "program": "our DFT code", "known_error": "In our tests on 61 crystals, our DFT code and VASP agreed within 0.05 eV on a centre and 1 point on a share nine times in ten, but another choice of orbitals often changes a share by 10 to 60% of itself, and typically moves a centre by 0.1 eV, or by 0.3 for an early metal's d and 0.7 for a metal's p."}, "notes": ["Our DFT code projects the states on free atoms' orbitals, made orthogonal by Löwdin's method, and our own script averages over energy, so counts and shares are approximate.", "A shell's centre is the mean energy of the middle 80% of its filled states, over all its element's atoms, and its marks are the means around their 10% and 90% points. Its count includes its share of the bonds, so a formally empty shell has one too.", "What a shell has below the lowest energy that is counted, as in the 2s bands of N, O and F, is left out, so its count can be short.", "Energies are from the valence-band top, and states are counted down to −12 eV, or −17 for Ga 4s. A shell may have gaps between its marks, so its centre is a mean and needn't be a level. Weight in a distant band can pull a mark far out, and the centre too.", "The shares of the highest filled and the lowest empty state are means over any states that are degenerate with them. Those within 0.3 eV can differ, since a flatter band nearby can outweigh that state.", "The d shell of La is wide enough to take in part of the neighbours' states, so its weight in the filled states can be too high.", "The f shell of La is empty in the free atom, so its count is mixed in from other states, and its weight in the filled states depends much on the projection.", "r²SCAN puts the empty f levels of La too low, so their share of the lowest empty states can be too high.", "The remaining notes are on the crystal's structure and ground state.", "The gap in r²SCAN is typically 20 to 30% too narrow, by our tests."], "caution": "Some of these results are doubtful; see the notes after them.", "values": {"filled_shells": {"La 5d": {"electrons_per_atom": 1.1, "centre_eV": -2.49, "lower_mark_eV": -4.7, "upper_mark_eV": -1.0}, "La 4f": {"electrons_per_atom": 0.2, "centre_eV": -1.58, "lower_mark_eV": -3.9, "upper_mark_eV": -0.5}, "Ga 4s": {"electrons_per_atom": 0.5, "centre_eV": -5.43, "lower_mark_eV": -7.2, "upper_mark_eV": -3.4}, "Ga 4p": {"electrons_per_atom": 0.8, "centre_eV": -3.11, "lower_mark_eV": -4.8, "upper_mark_eV": -1.6}, "O 2p": {"electrons_per_atom": 4.9, "centre_eV": -1.92, "lower_mark_eV": -4.7, "upper_mark_eV": -0.4}}, "shares_within_0.3_eV_of_the_valence_band_top_percent": {"O 2p": 96, "La 5d": 1, "the rest": 2}, "shares_within_0.3_eV_of_the_conduction_band_bottom_percent": {"Ga 4s": 18, "La 5d": 16, "O 2p": 7, "La 4f": 3, "Ga 4p": 2, "the rest": 56}, "shares_of_the_highest_filled_state_percent": {"O 2p": 97, "La 5d": 1, "La 4f": 1, "the rest": 2}, "shares_of_the_lowest_empty_state_percent": {"Ga 4s": 19, "La 5d": 13, "O 2p": 3, "La 4f": 2, "Ga 4p": 1, "the rest": 62}}, "structure": {"cell": {"a": 7.746, "b": 8.692, "c": 5.875}, "sites": [["La", "4g", 0.152, 0.318, 0], ["Ga", "4e", 0, 0, 0.256], ["Ga", "4h", 0.1404, 0.6656, 0.5], ["O", "2d", 0, 0.5, 0.5], ["O", "4g", 0.1615, 0.0493, 0], ["O", "4h", 0.1449, 0.0744, 0.5], ["O", "8i", 0.1021, 0.7796, 0.24]], "relaxed_in": "r²SCAN", "starting_structure": "a calculated one from the Alexandria database"}, "ground_state": {"method": "r²SCAN", "program": "our DFT code", "energy_above_hull_meV_per_atom": 93, "magnetic_order": "none"}, "notes_on_the_results": {"notes": ["The rest of the states lies in shells that aren't named, such as most elements' outer s, or in no orbital, as between the atoms. At the conduction-band bottom it is so large that the named shells are a poor description. Most metals' empty p shells aren't projected on, so their neighbours' counts and shares take in part of that weight."]}, "run_times": {"this_property": ["Our DFT code, r²SCAN single point with density of states (30 atoms, 60 k-points, 490-point k-mesh for the density of states): 42 s on 16 vCPUs (AMD EPYC)."]}}